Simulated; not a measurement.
{"material": "GaN with Mg on 16.7% of the cation sites and Ti on 16.7% of the cation sites, as a (0001) film at 0% biaxial strain", "wanted": "its permittivity, stiffness and piezoelectric constants", "series": ["GaN with n Mg on cation sites and n Ti on cation sites, in a cell of 48 formula units, as a film at 0% strain: the number n changes", "GaN with 8 X on cation sites and 8 Ti on cation sites, in a cell of 48 formula units, as a film at 0% strain: the element X changes", "GaN with 8 Mg on cation sites and 8 X on cation sites, in a cell of 48 formula units, as a film at 0% strain: the element X changes", "GaN with 8 Mg on cation sites and 8 Ti on cation sites, in a cell of 48 formula units, as a film: the strain changes"], "method": "Plane-wave PAW DFT in our DFT code, at 0 K, in a neutral periodic cell of 48 formula units, Ga32Mg8Ti8N48, with a smooth cutoff centred at 570 eV (510 in HSE06). Structures were searched with the learned potential PET-MAD, and relaxed on the forces of r²SCAN+rVV10. The cations are in one fixed quasi-random arrangement. The film is a bulk cell with no surfaces, whose plane is held at this strain from the same composition's stress-free wurtzite phase (positive is tensile). Its height is free. Values in r²SCAN, PBEsol and LDA are each relaxed again in that functional, on its own lattice. Gaps are between the last filled and the first empty level on four k-points that include Γ, after a search for lower electronic states, and HSE06's are on the r²SCAN+rVV10 structures. Optical permittivities and Born charges are by perturbation theory, on k-points that our DFT code refines. The ions' harmonic response, the stiffness and the Berry phases are by finite differences on a shifted 2×2×2 k-mesh.", "definitions": "Permittivities are relative and at fixed strain, stiffnesses are at fixed field, and piezoelectric constants are the proper ones. All are those of one domain, with no part from moving walls, hopping defects or a change of phase. Axis 3 is c, from a cation to the anion that it bonds along c, and the tensors are averaged about it. d33f = e33/C33 and e31f = e31 − e33·C13/C33 are a clamped film's, kt² = e33²/(e33² + ε₀·ε33·C33), and the sound speed is the longitudinal one at open circuit. Stiffnesses are the slopes of the stress in the strained state, and C13 is that of σ3. The effective polar frequency is that at which one vibration with all the Born charges' strength would give the ions' part of the permittivity. The shifts are means along axis 3, for a field or a strain along it, and linearity is tested only there. Coordinations are Hoppe's effective ones.", "known_errors": ["Mean errors of r²SCAN+rVV10 against measurements at room temperature, with marks that were set beforehand: undoped wurtzites' stiffness, 5% on 15 values (mark 10%); undoped wurtzites' piezoelectric constants, 17% on 6 values (mark 20%); undoped wurtzites' static permittivity, 8% on 5 values (mark 15%); d33 in wurtzite alloys other than AlScN, 57% on 4 values (mark 30%), which misses; their gain in d33, 37% on 6 changes with doping (mark 50%); wurtzites' optical permittivity, 12% on 11 values (mark 10%) and 37% on 5 changes with doping (mark 50%), which misses.", "For GaN alone, the sizes were off by these amounts: static permittivity +0 to +1% (2 values); stiffness −2 to +5% (5 values); optical permittivity +1% (1 value).", "Most alloys' measured values are films' or resonators', and laboratories differ by up to about half, so that error may not all be the method's. Strained films, GaN's piezoelectric constants and hosts other than AlN, GaN and ZnO weren't checked against measurements.", "Against denser k-meshes, in three alloys, the semilocal permittivities, stiffnesses and e33 moved by 0.2% at most, and the shears' e by under 2%.", "In 8 polar cells VASP, along our DFT code's patterns of shifts, differed on average by 12.6% in the ions' part of ε33, 1.2% in e33 and 0.3% in C33.", "In 12 nitride alloys, the standard deviation between two or three quasi-random arrangements was 0 to 8% in e33, 1 to 12% in d33f and 0 to 5% in ε33."], "phases": {"wurtzite": {"static_permittivity_33": {"r²SCAN+rVV10": 12.48, "r²SCAN": 12.58, "PBEsol": 13.41, "LDA": 12.98}, "static_permittivity_11": {"r²SCAN+rVV10": 10.77, "r²SCAN": 10.85, "PBEsol": 11.51, "LDA": 11.16}, "optical_permittivity_33": {"r²SCAN+rVV10": 6.02, "r²SCAN": 6.0, "PBEsol": 6.61, "LDA": 6.5}, "optical_permittivity_11": {"r²SCAN+rVV10": 5.79, "r²SCAN": 5.77, "PBEsol": 6.33, "LDA": 6.22}, "e33_C_per_m2": {"r²SCAN+rVV10": 1.15, "r²SCAN": 1.07, "PBEsol": 1.14, "LDA": 1.23}, "e31_C_per_m2": {"r²SCAN+rVV10": -0.44, "r²SCAN": -0.4, "PBEsol": -0.44, "LDA": -0.48}, "e15_C_per_m2": {"r²SCAN+rVV10": -0.24, "r²SCAN": -0.21, "PBEsol": -0.24, "LDA": -0.26}, "d33f_pm_per_V": {"r²SCAN+rVV10": 3.96, "r²SCAN": 3.71, "PBEsol": 4.17, "LDA": 4.24}, "e31f_C_per_m2": {"r²SCAN+rVV10": -0.88, "r²SCAN": -0.8, "PBEsol": -0.89, "LDA": -0.97}, "thickness_coupling_kt2_percent": {"r²SCAN+rVV10": 4.0, "r²SCAN": 3.5, "PBEsol": 3.9, "LDA": 4.3}, "C33_GPa": {"r²SCAN+rVV10": 291, "r²SCAN": 290, "PBEsol": 274, "LDA": 290}, "C11_GPa": {"r²SCAN+rVV10": 304, "r²SCAN": 302, "PBEsol": 286, "LDA": 303}, "C12_GPa": {"r²SCAN+rVV10": 133, "r²SCAN": 129, "PBEsol": 127, "LDA": 137}, "C13_GPa": {"r²SCAN+rVV10": 111, "r²SCAN": 107, "PBEsol": 106, "LDA": 115}, "C44_GPa": {"r²SCAN+rVV10": 81, "r²SCAN": 82, "PBEsol": 75, "LDA": 78}, "sound_speed_along_c_km_per_s": {"r²SCAN+rVV10": 7.67, "r²SCAN": 7.65, "PBEsol": 7.45, "LDA": 7.58}, "gap_eV": {"r²SCAN+rVV10": 1.85, "r²SCAN": 1.86, "PBEsol": 1.57, "LDA": 1.53, "HSE06": 2.75}, "lattice_constants_A": {"r²SCAN+rVV10": [3.229, 5.176], "r²SCAN": [3.235, 5.188], "PBEsol": [3.233, 5.184], "LDA": [3.203, 5.137]}, "what_explains_them_in_r²SCAN+rVV10": {"c_over_a": 1.603, "mean_u": 0.3807, "least_and_most_buckling_of_a_column_A": [0.53, 0.68], "volume_per_cation_site_A3": 23.37, "density_g_per_cm3": 5.153, "by_element": {"Ga": {"coordination": 3.9, "bond_A": 1.947, "bader_charge_e": 1.65, "born_charge_11_33_e": [2.73, 2.84], "shift_against_N_pm_per_MV_per_cm": 0.28, "shift_against_N_pm_per_percent_of_strain": 0.87}, "Mg": {"coordination": 3.9, "bond_A": 2.053, "bader_charge_e": 1.7, "born_charge_11_33_e": [1.91, 2.08], "shift_against_N_pm_per_MV_per_cm": 0.3, "shift_against_N_pm_per_percent_of_strain": 1.35}, "Ti": {"coordination": 3.9, "bond_A": 1.924, "bader_charge_e": 2.04, "born_charge_11_33_e": [3.51, 3.79], "shift_against_N_pm_per_MV_per_cm": 0.27, "shift_against_N_pm_per_percent_of_strain": 1.45}, "N": {"coordination": 3.9, "bond_A": 1.957, "bader_charge_e": -1.73, "born_charge_11_33_e": [-2.72, -2.87]}}, "mean_stress_in_the_plane_GPa": 0.0, "effective_polar_frequency_11_33_per_cm": [544, 502], "ions'_part_of_the_permittivity_33": {"linear": 6.46, "between fields of ±1 MV/cm": 6.46}, "with_the_ions_clamped": {"e33_C_per_m2": -0.89, "C33_GPa": 398}, "ions'_part_of_e33_C_per_m2": {"linear": 2.04, "between strains of ±0.5%": 2.04}}}}, "changes": {"from": "GaN with Mg on 16.7% of the cation sites and Ti on 16.7% of the cation sites, stress-free", "the wurtzite phase's static permittivity along c": {"r²SCAN+rVV10": 0.0, "r²SCAN": 0.0, "PBEsol": 0.0, "LDA": 0.0, "methods_agree_on_the_sign": "too close to tell"}, "the wurtzite phase's e33, in C/m²": {"r²SCAN+rVV10": 0.0, "r²SCAN": 0.0, "PBEsol": 0.0, "LDA": 0.0, "methods_agree_on_the_sign": "too close to tell"}, "the wurtzite phase's d33 with its plane clamped, in pm/V": {"r²SCAN+rVV10": 0.0, "r²SCAN": 0.0, "PBEsol": 0.0, "LDA": 0.0, "methods_agree_on_the_sign": "too close to tell"}, "the wurtzite phase's thickness coupling kt², in %": {"r²SCAN+rVV10": 0.0, "r²SCAN": 0.1, "PBEsol": 0.0, "LDA": 0.0, "methods_agree_on_the_sign": "too close to tell"}, "the wurtzite phase's C33, in GPa": {"r²SCAN+rVV10": 0, "r²SCAN": 0, "PBEsol": 0, "LDA": 0, "methods_agree_on_the_sign": "too close to tell"}}, "r²SCAN+rVV10_structure_of_the_wurtzite_phase": {"cell_A": [[9.687, 0.0, 0.0], [0.0, 11.185, 0.0], [0.0, 0.0, 10.352]], "fractional_positions": {"Ga": "0.9958 0.9998 0.9987; 0.1683 0.2458 0.0031; 0.0042 0.1635 0.2512; 0.9972 0.0015 0.5037; 0.1677 0.2488 0.5042; 0.0010 0.1677 0.7501; 0.1655 0.4136 0.7464; 0.9941 0.6686 0.2534; 0.1659 0.9230 0.2513; 0.0003 0.4980 0.5057; 0.9957 0.6672 0.7450; 0.1673 0.9201 0.7484; 0.3302 0.1645 0.2532; 0.5005 0.4119 0.2543; 0.5006 0.2456 0.5060; 0.3341 0.5008 0.0017; 0.5037 0.7517 0.9922; 0.5023 0.9240 0.2537; 0.5083 0.7562 0.5041; 0.4995 0.9145 0.7520; 0.8344 0.2457 0.9972; 0.6656 0.1628 0.2528; 0.6666 0.9996 0.5032; 0.8338 0.2451 0.5027; 0.6650 0.1665 0.7472; 0.8312 0.4147 0.7467; 0.6631 0.4994 0.9957; 0.8307 0.9216 0.2533; 0.6693 0.4993 0.5044; 0.8323 0.7545 0.5042; 0.6677 0.6666 0.7505; 0.8345 0.9207 0.7542", "Mg": "0.1680 0.4128 0.2494; 0.3363 0.9987 0.9961; 0.3354 0.0009 0.5012; 0.3353 0.1640 0.7473; 0.5014 0.4156 0.7458; 0.3339 0.6699 0.7479; 0.6671 0.9995 0.9958; 0.8293 0.7544 0.9953", "Ti": "0.9993 0.4989 0.9953; 0.1637 0.7511 0.9985; 0.1634 0.7521 0.4985; 0.4993 0.2515 0.9983; 0.3360 0.6683 0.2432; 0.3314 0.4982 0.4997; 0.8348 0.4134 0.2480; 0.6691 0.6670 0.2488", "N": "0.9982 0.9989 0.1899; 0.1652 0.2425 0.1885; 0.0003 0.1664 0.4393; 0.1662 0.4201 0.4470; 0.0006 0.0028 0.6897; 0.1586 0.2529 0.6897; 0.0019 0.1680 0.9402; 0.1657 0.4181 0.9433; 0.9906 0.5042 0.1839; 0.1633 0.7487 0.1917; 0.9977 0.6645 0.4417; 0.1543 0.9095 0.4386; 0.9979 0.5002 0.6933; 0.1550 0.7530 0.6799; 0.0068 0.6592 0.9369; 0.1578 0.9080 0.9401; 0.3332 0.9978 0.1988; 0.5010 0.2498 0.1907; 0.3329 0.1764 0.4386; 0.5030 0.4183 0.4418; 0.3328 0.9896 0.6962; 0.5083 0.2467 0.6866; 0.3378 0.1775 0.9478; 0.4966 0.4181 0.9494; 0.3431 0.5064 0.1942; 0.5034 0.7492 0.1926; 0.3343 0.6686 0.4334; 0.5096 0.9130 0.4380; 0.3235 0.4981 0.6777; 0.5097 0.7491 0.6858; 0.3279 0.6679 0.9535; 0.5020 0.9076 0.9365; 0.6677 0.0015 0.1949; 0.8343 0.2508 0.1901; 0.6687 0.1670 0.4394; 0.8361 0.4150 0.4346; 0.6689 0.0000 0.6905; 0.8348 0.2501 0.6900; 0.6659 0.1781 0.9377; 0.8340 0.4166 0.9414; 0.6696 0.4976 0.1925; 0.8295 0.7505 0.1994; 0.6709 0.6646 0.4344; 0.8344 0.9174 0.4421; 0.6767 0.5043 0.6873; 0.8334 0.7521 0.6913; 0.6608 0.6593 0.9398; 0.8410 0.9216 0.9358"}}, "run_times": ["one phase's search with PET-MAD, and its r²SCAN+rVV10 relaxations in our DFT code, 2 runs (96 atoms): 184 to 188 s each on 8 vCPUs (AMD EPYC).", "one phase's r²SCAN+rVV10 relaxations in our DFT code as a clamped film, with starts and steps from PET-MAD (96 atoms): 139 s on 8 vCPUs (Intel Xeon).", "r²SCAN+rVV10 relaxations and responses to fields and strains, for 1 phase, in our DFT code (96 atoms): 4,264 s on 16 vCPUs (Intel Xeon).", "the phases relaxed again in r²SCAN, in our DFT code, with steps from PET-MAD (96 atoms): 96 s on 8 vCPUs (AMD EPYC).", "r²SCAN relaxations and responses to fields and strains, for 1 phase, in our DFT code (96 atoms): 2,953 s on 16 vCPUs (Intel Xeon).", "the phases relaxed again in PBEsol, in our DFT code, with steps from PET-MAD (96 atoms): 79 s on 8 vCPUs (Intel Xeon).", "PBEsol relaxations and responses to fields and strains, for 1 phase, in our DFT code (96 atoms): 1,536 s on 16 vCPUs (AMD EPYC).", "the phases relaxed again in LDA, in our DFT code, with steps from PET-MAD (96 atoms): 95 s on 8 vCPUs (Intel Xeon).", "LDA relaxations and responses to fields and strains, for 1 phase, in our DFT code (96 atoms): 2,349 s on 16 vCPUs (AMD EPYC).", "HSE06 single points in our DFT code, with a search for lower electronic states (96 atoms): 13 s on one H100."]}